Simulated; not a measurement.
{"material": "amorphous ZnSnO₃", "defect": "interstitial C", "method": "These results are calculated by density functional theory, in the hybrid HSE06 unless a key names another functional. The film is modelled by 6 periodic cells, with no surface, which were chosen from 8 for a low energy and a wide gap. First the learned potential PET-MAD-S 1.6 quenched them from the melt at about 60 K/ps, with springs to keep hot anions from pairing. r²SCAN then aged each by keeping whichever of over 100 local disturbances lowered it, and r²SCAN+rVV10 relaxed it to zero stress. Plain r²SCAN then relaxed its atoms once more. Each site is a random hollow of a cell. The film only relaxes about the defect, and isn't melted or annealed with it, so an impurity that was there during growth may be bonded otherwise. The search can move the defect by a bond or more, and to another place at each charge. Our plane-wave PAW DFT code relaxed each charge at fixed volume and spin, first in r²SCAN (500 eV) from distorted starts and from the neighbouring charges' structures, and then in HSE06 (450 eV) from the best of those, at the k-point (¼, ¼, ¼), with Γ too for the band edges. Spin–orbit coupling and zero-point motion are left out. Charged cells have Kumagai and Oba's correction, and vertical levels that of Gake et al., both in our own code, with the film's dielectric constants from perturbation theory in r²SCAN, at Γ in one to three of its cells. A carrier that is trapped away from the defect gets a point charge of its own, even in a neutral cell. With a distant carrier the correction is rough, and can be off by more than the error stated below.", "known_error": "In our tests, mostly on vacancies, H and main-group guests in oxides and nitrides, a site's thermodynamic level in HSE06 moved by 0.05 eV in VASP at the same structures (root mean square), by 0.2 in a cell four times as large, and by 0.2 with 60% more starts, which moved a mean of six sites by 0.1. Most hardly moved, and a few by 1 eV or more. Those starts moved HSE06's vertical levels by 0.4 eV, and formation energies in both HSE06 and r²SCAN by 0.2, apart from two sites in Si₃N₄. Where we compared them, HSE06's gaps of such cells lay from about 1.5 eV under measured ones (SiO₂ and AlN) to about 1 over (Nb₂O₅), so whether a level near an edge is in a real film's gap isn't settled.", "check_against_measurements": "In HSE06, eleven vertical levels in amorphous oxides were 0.9 eV from measured absorption, photoemission and detrapping energies (root mean square), which misses our bar of 0.6, though an absorption also has the attraction that these leave out. The error in a change was 1.2 eV, against 2.1 for predicting none. HSE06's thermodynamic levels in two silicate glasses failed against redox potentials in melts: under 80% of pairs were in order, and changes were worse than predicting none. A melt compensates each charge and these cells don't, and the errors follow the defect's charge, by about 1 eV for each unit.", "definitions": "A level is the Fermi level at which two relaxed charges are equal in energy, whatever barrier lies between them. A vertical level keeps the atoms of its first charge, and has no attraction between electron and hole. Each method's edges are its own highest filled and lowest empty levels of the same cell with nothing added. They can be tail states, and they and the film's own traps can lie on the miscoordinated atoms that a fast quench leaves. U is the level at which a charge gains an electron less that at which it loses one. It is given only at sites where every carrier is on or beside the defect, and the spin on the C changes in both steps with no bond between anions made or broken, so its mean needn't be the difference of the mean levels. A carrier counts as spread if under about half of it lies in a sphere of 15 atoms' volume. So small a cell can't hold a shallow, hydrogen-like state. A state with no unpaired electron is spin-restricted. Each method has its own state of each charge, which is the lowest that it found, except that one with a spread carrier has to be 0.7 eV lower to count, and one with a carrier trapped elsewhere 0.5 eV. Charges that weren't tried can be lower, as the film itself can trap further carriers. A bond is any contact within 0.45 Å of the covalent radii's sum that no third atom bridges at over 80°. But two cations, or two anions, that have two N or O neighbours in common count as bonded only if they share a filled orbital near the gap. Formation energies have the Fermi level at the method's own valence edge, and exchange atoms with graphite. They leave out what the glass itself gained, where undoing the defect shows a gain. If the C held all the change, its formal valence would be the charge. An atom's spin or share is that in its Voronoi cell. Where a state lists contacts between the film's cations, two that have an N or O neighbour in common appear only if they share a filled orbital near the gap. A real bond can be missing from that list.", "charges_tried": ["+4", "+3", "+2", "+1", "0", "−1", "−2", "−3", "−4"], "site": "2 of 6", "place_angstrom": [9.62, 2.46, 2.51], "the_host_cells_atoms_by_number_of_bonds_in_r2scan": {"O": {"3": 45, "4": 18}, "Sn": {"5": 6, "6": 15}, "Zn": {"3": 1, "4": 16, "5": 4}}, "structure_before_relaxing_made_from_the_r2scan_host": {"lattice_angstrom": [[10.832, 0.157, 0.045], [0.161, 10.828, 0.126], [0.05, 0.124, 10.786]], "positions_angstrom": {"O1": [7.28, -0.57, 0.47], "O2": [10.28, 3.53, 4.04], "O3": [2.62, 6.85, 2.33], "O4": [10.74, 2.54, 8.62], "O5": [5.34, 1.03, 0.39], "O6": [4.28, 2.23, 5.21], "O7": [0.46, 10.65, 7.97], "O8": [9.92, 6.3, 5.51], "O9": [4.39, 8.04, 4.31], "O10": [1.92, 6.47, 4.87], "O11": [2.83, 9.47, 8.55], "O12": [0.17, 2.83, 1.3], "O13": [7.66, 4.17, 1.11], "O14": [9.12, 6.74, 0.62], "O15": [7.57, 5.59, 3.53], "O16": [1.75, 1.35, 4.8], "O17": [0.41, 8.41, 3.28], "O18": [4.75, 5.29, 4.32], "O19": [4.87, 3.87, 10.19], "O20": [6.71, 4.65, 6.32], "O21": [9.94, 0.94, 10.78], "O22": [2.7, 4.18, 1.03], "O23": [7.06, 5.13, 9.09], "O24": [1.08, 6.51, 10.76], "O25": [10.76, 5.83, 2.49], "O26": [5.93, 1.9, 8.03], "O27": [9.7, 0.95, 5.51], "O28": [4.84, 3.27, 2.33], "O29": [9.82, 4.44, -0.44], "O30": [8.26, 7.7, 7.91], "O31": [2.02, 3.95, 3.64], "O32": [3.64, 6.99, 9.78], "O33": [3.99, 10.4, 5.9], "O34": [1.18, 4.23, 6.24], "O35": [2.93, 9.92, 3.08], "O36": [1.48, 7.09, 7.54], "O37": [-1.18, 8.91, 6.09], "O38": [4.21, 9.32, 0.66], "O39": [2.71, 1.56, 2.23], "O40": [9.89, 5.79, 8.17], "O41": [9.67, 9.1, 1.05], "O42": [6.54, 8.41, 2.37], "O43": [10.62, 8.41, 9.11], "O44": [4.95, 7.73, 7.36], "O45": [5.39, 0.21, 3.29], "O46": [6.78, 7.31, 10.35], "O47": [8.55, 10.86, 8.56], "O48": [5.07, 6.04, 1.7], "O49": [1.81, 4.07, 9.32], "O50": [3.94, 4.8, 7.3], "O51": [1.45, 9.39, 5.44], "O52": [8.63, 10.2, 3.62], "O53": [1.51, 9.02, 11.17], "O54": [6.7, 10.35, 6.12], "O55": [0.16, 11.2, 2.95], "O56": [2.75, 1.19, 10.45], "O57": [2.77, 1.43, 7.46], "O58": [6.71, 7.42, 5.26], "O59": [8.24, 1.8, 1.86], "O60": [7.07, 2.43, 4.32], "O61": [7.81, 2.42, 9.65], "O62": [5.51, -0.72, 8.87], "O63": [8.64, 2.92, 6.92], "Sn64": [5.4, 8.87, 5.83], "Sn65": [10.45, 10.08, 4.61], "Sn66": [9.1, 2.76, 0.29], "Sn67": [3.53, 0.73, 3.95], "Sn68": [3.55, 4.93, 2.71], "Sn69": [5.7, 10.12, 1.67], "Sn70": [0.89, 2.21, 3.1], "Sn71": [9.3, 10.88, 1.84], "Sn72": [7.09, 3.52, 8.0], "Sn73": [5.95, 6.79, 3.45], "Sn74": [2.37, 8.17, 3.92], "Sn75": [1.81, 7.9, 9.37], "Sn76": [9.7, 1.3, 7.5], "Sn77": [2.15, 10.49, 6.96], "Sn78": [0.85, 4.44, 0.28], "Sn79": [6.75, 0.69, 9.56], "Sn80": [0.47, 5.12, 4.43], "Sn81": [0.2, 7.51, 1.44], "Sn82": [3.96, 2.6, 11.47], "Sn83": [10.29, 7.51, 7.21], "Sn84": [8.54, 6.44, 9.51], "Zn85": [8.84, 2.72, 4.95], "Zn86": [5.46, 8.07, 9.18], "Zn87": [2.52, 2.88, 5.98], "Zn88": [5.37, 5.97, 6.77], "Zn89": [6.1, 5.05, 0.19], "Zn90": [3.61, 4.97, 9.21], "Zn91": [3.83, 7.4, 0.88], "Zn92": [5.63, 3.63, 4.93], "Zn93": [4.76, 1.12, 6.81], "Zn94": [10.32, 10.14, 9.84], "Zn95": [1.72, 2.03, 9.06], "Zn96": [7.82, 8.21, 0.88], "Zn97": [8.82, 5.42, 2.09], "Zn98": [2.51, 5.79, 6.59], "Zn99": [2.32, 10.43, 1.28], "Zn100": [7.88, -1.35, 7.1], "Zn101": [8.05, 5.95, 5.42], "Zn102": [3.93, 10.55, 9.74], "Zn103": [11.06, 4.34, 8.01], "Zn104": [6.79, 3.03, 2.44], "Zn105": [7.26, 11.3, 4.49], "C106": [9.62, 2.46, 2.51]}}, "gap_in_hse06_ev": 2.52, "gap_in_r2scan_ev": 1.28, "levels": [{"charges": "+4/+3", "above_valence_edge_in_hse06_ev": null, "below_conduction_edge_in_hse06_ev": null, "notes_on_hse06": ["Here there is no value, as a carrier is spread over the cell at charge +3."]}, {"charges": "+3/+2", "above_valence_edge_in_hse06_ev": null, "below_conduction_edge_in_hse06_ev": null, "notes_on_hse06": ["Here there is no value, as a carrier is spread over the cell at charge +3."]}, {"charges": "+2/+1", "above_valence_edge_in_hse06_ev": null, "below_conduction_edge_in_hse06_ev": null, "notes_on_hse06": ["Here there is no value, as a carrier is spread over the cell at charge +1."]}, {"charges": "+1/0", "above_valence_edge_in_hse06_ev": null, "below_conduction_edge_in_hse06_ev": null, "notes_on_hse06": ["Here there is no value, as a carrier is spread over the cell at charge +1 and 0."]}, {"charges": "0/−1", "above_valence_edge_in_hse06_ev": null, "below_conduction_edge_in_hse06_ev": null, "notes_on_hse06": ["Here there is no value, as a carrier is spread over the cell at charge 0 and −1."]}, {"charges": "−1/−2", "above_valence_edge_in_hse06_ev": null, "below_conduction_edge_in_hse06_ev": null, "notes_on_hse06": ["Here there is no value, as a carrier is spread over the cell at charge −1."]}, {"charges": "−2/−3", "above_valence_edge_in_hse06_ev": null, "below_conduction_edge_in_hse06_ev": null, "notes_on_hse06": ["Here there is no value, as a carrier is spread over the cell at charge −3."]}, {"charges": "−3/−4", "above_valence_edge_in_hse06_ev": null, "below_conduction_edge_in_hse06_ev": null, "notes_on_hse06": ["Here there is no value, as a carrier is spread over the cell at charge −3."]}, {"charges": "+4/+2", "above_valence_edge_in_hse06_ev": 2.46, "below_conduction_edge_in_hse06_ev": 0.06, "above_valence_edge_in_r2scan_ev": 1.45}, {"charges": "−2/−4", "above_valence_edge_in_hse06_ev": 4.11, "below_conduction_edge_in_hse06_ev": -1.6, "notes_on_hse06": ["Here it lies above the conduction edge, so charge −4 is at best metastable."]}], "vertical_levels": [{"from_charge": "+2", "to_charge": "+3", "above_valence_edge_in_hse06_ev": -0.46, "below_conduction_edge_in_hse06_ev": 2.98, "notes_on_hse06": ["Here it lies within the valence band."]}, {"from_charge": "−2", "to_charge": "−1", "above_valence_edge_in_hse06_ev": 1.79, "below_conduction_edge_in_hse06_ev": 0.72}], "states_in_hse06": [{"charge": "+4", "unpaired_electrons": 0, "lowest_of_the_charges_tried_at_fermi_levels": "below 2.46 eV", "formation_energy_in_r2scan_ev": -4.27, "correction_included_in_hse06_ev": 1.87, "bonds_of_the_added_C": "O at 1.25, O at 1.27, O at 1.31 Å", "unpaired_electrons_tried_in_either_method": [0], "starts": {"HSE06": 1, "r²SCAN": 9}, "largest_force_ev_per_angstrom": 0.014, "relaxed_positions_of_atoms_that_moved_over_0.15_angstrom": {"O1": [7.38, -0.31, 0.58], "O2": [10.32, 3.5, 3.84], "O4": [10.63, 2.51, 8.82], "O8": [9.9, 6.15, 5.49], "O12": [0.53, 2.56, 1.07], "O13": [7.48, 3.54, 1.73], "O14": [7.8, 6.13, 0.51], "O21": [10.08, 0.55, 10.75], "O23": [6.85, 5.36, 9.0], "O24": [0.78, 6.53, 10.74], "O26": [6.07, 2.17, 8.03], "O28": [4.72, 3.4, 2.39], "O29": [9.7, 4.38, 0.14], "O30": [8.2, 7.46, 7.42], "O32": [3.41, 6.87, 9.82], "O35": [3.12, 9.89, 3.0], "O38": [4.59, 9.17, 0.32], "O40": [9.74, 5.65, 8.3], "O41": [9.59, 8.61, 1.22], "O43": [10.37, 8.22, 9.06], "O44": [5.12, 7.9, 7.55], "O46": [7.37, 8.36, 9.81], "O50": [4.03, 4.97, 7.32], "O52": [8.79, 10.18, 3.6], "O55": [0.31, 11.06, 2.8], "O58": [6.79, 7.65, 5.1], "O59": [8.77, 1.8, 1.79], "O60": [7.53, 2.33, 3.59], "O61": [7.95, 2.56, 9.72], "O62": [5.31, -0.2, 8.68], "O63": [8.78, 2.97, 6.86], "Sn66": [9.68, 2.42, -0.1], "Sn71": [9.38, 10.52, 1.75], "Sn72": [7.31, 3.68, 8.02], "Sn75": [1.68, 7.82, 9.39], "Sn79": [6.73, 0.91, 9.58], "Sn81": [0.5, 7.51, 1.61], "Sn83": [10.26, 7.35, 7.1], "Sn84": [8.39, 6.7, 9.34], "Zn85": [9.04, 2.7, 4.96], "Zn86": [5.57, 8.67, 9.26], "Zn87": [2.38, 2.71, 5.98], "Zn88": [5.66, 6.11, 7.5], "Zn92": [4.9, 4.04, 5.81], "Zn93": [4.89, 1.05, 6.97], "Zn94": [10.1, 10.0, 9.55], "Zn96": [7.71, 8.08, 0.92], "Zn97": [8.85, 5.33, 1.95], "Zn99": [2.04, 10.57, 1.44], "Zn101": [7.96, 6.11, 5.48], "Zn102": [3.76, 10.61, 9.82], "Zn104": [6.23, 4.03, 3.37], "Zn105": [7.28, 10.96, 4.41], "C106": [7.91, 2.55, 2.36]}}, {"charge": "+3", "unpaired_electrons": 1, "carriers": "some spread over the cell", "bonds_of_the_added_C": "O at 1.25, O at 1.27, O at 1.31 Å", "atoms_with_most_spin": [{"atom": "Sn79", "spin": 0.03, "from_the_added_atom_angstrom": 4.2, "bonds": "O at 2.02, O at 2.06, O at 2.10, O at 2.13, O at 2.16, O at 2.23 Å"}], "unpaired_electrons_tried_in_either_method": [1], "starts": {"HSE06": 2, "r²SCAN": 15}, "largest_force_ev_per_angstrom": 0.022, "relaxed_positions_of_atoms_that_moved_over_0.15_angstrom": {"O1": [7.38, -0.31, 0.6], "O2": [10.31, 3.5, 3.83], "O4": [10.64, 2.51, 8.81], "O6": [4.32, 2.24, 5.35], "O8": [9.9, 6.15, 5.48], "O12": [0.53, 2.56, 1.07], "O13": [7.47, 3.54, 1.73], "O14": [7.8, 6.14, 0.52], "O21": [10.08, 0.55, 10.75], "O23": [6.84, 5.37, 9.01], "O24": [0.78, 6.52, 10.73], "O26": [6.08, 2.18, 8.02], "O28": [4.72, 3.39, 2.4], "O29": [9.7, 4.38, 0.14], "O30": [8.19, 7.45, 7.42], "O32": [3.42, 6.86, 9.81], "O35": [3.13, 9.88, 3.0], "O38": [4.59, 9.16, 0.31], "O40": [9.74, 5.64, 8.29], "O41": [9.59, 8.6, 1.21], "O43": [10.35, 8.21, 9.06], "O44": [5.11, 7.9, 7.55], "O46": [7.37, 8.37, 9.8], "O50": [4.03, 4.97, 7.33], "O52": [8.79, 10.17, 3.6], "O55": [0.32, 11.05, 2.79], "O58": [6.8, 7.65, 5.09], "O59": [8.78, 1.8, 1.8], "O60": [7.53, 2.33, 3.58], "O61": [7.95, 2.56, 9.72], "O62": [5.3, -0.2, 8.67], "O63": [8.78, 2.97, 6.86], "Sn66": [9.68, 2.42, -0.11], "Sn71": [9.38, 10.52, 1.75], "Sn72": [7.32, 3.69, 8.02], "Sn79": [6.73, 0.91, 9.57], "Sn81": [0.5, 7.5, 1.61], "Sn83": [10.26, 7.34, 7.1], "Sn84": [8.4, 6.71, 9.35], "Zn85": [9.04, 2.71, 4.95], "Zn86": [5.56, 8.67, 9.26], "Zn87": [2.38, 2.71, 5.99], "Zn88": [5.66, 6.1, 7.52], "Zn92": [4.9, 4.04, 5.82], "Zn93": [4.89, 1.05, 6.98], "Zn94": [10.11, 9.99, 9.54], "Zn96": [7.71, 8.09, 0.91], "Zn97": [8.85, 5.33, 1.95], "Zn99": [2.03, 10.56, 1.43], "Zn101": [7.96, 6.11, 5.49], "Zn102": [3.76, 10.6, 9.82], "Zn104": [6.23, 4.02, 3.38], "Zn105": [7.28, 10.96, 4.41], "C106": [7.91, 2.55, 2.35]}}, {"charge": "+2", "unpaired_electrons": 0, "carriers": "on or beside the defect", "lowest_of_the_charges_tried_at_fermi_levels": "above 2.46 eV", "formation_energy_in_r2scan_ev": -1.37, "correction_included_in_hse06_ev": 0.52, "bonds_of_the_added_C": "O at 1.25, O at 1.26, Sn at 2.14 Å", "unpaired_electrons_tried_in_either_method": [0, 2], "starts": {"HSE06": 1, "r²SCAN": 27}, "largest_force_ev_per_angstrom": 0.015, "relaxed_positions_of_atoms_that_moved_over_0.15_angstrom": {"O4": [10.66, 2.48, 8.89], "O12": [0.51, 2.61, 1.12], "O13": [7.56, 3.52, 1.68], "O14": [7.79, 6.1, 0.5], "O15": [7.5, 5.48, 3.44], "O21": [10.01, 0.56, 10.85], "O23": [6.82, 5.29, 8.98], "O24": [0.86, 6.54, 10.77], "O26": [6.05, 2.12, 7.96], "O29": [9.77, 4.46, 0.03], "O30": [8.22, 7.47, 7.44], "O32": [3.47, 6.88, 9.78], "O37": [-1.02, 8.92, 6.15], "O38": [4.53, 9.16, 0.35], "O40": [9.8, 5.72, 8.33], "O41": [9.56, 8.61, 1.25], "O43": [10.46, 8.29, 9.06], "O44": [5.09, 7.87, 7.45], "O46": [7.25, 8.26, 9.78], "O50": [4.06, 4.89, 7.27], "O58": [6.8, 7.55, 5.06], "O59": [8.04, 1.47, 2.26], "O60": [7.06, 2.42, 4.7], "O61": [7.93, 2.52, 9.61], "O62": [5.32, -0.26, 8.66], "O63": [8.95, 3.09, 6.96], "Sn66": [9.65, 2.46, -0.08], "Sn71": [9.26, 10.53, 1.84], "Sn72": [7.3, 3.62, 7.95], "Sn79": [6.73, 0.86, 9.54], "Sn81": [0.47, 7.52, 1.62], "Sn83": [10.29, 7.37, 7.14], "Sn84": [8.32, 6.63, 9.31], "Zn86": [5.45, 8.6, 9.21], "Zn87": [2.39, 2.7, 6.0], "Zn88": [5.65, 6.08, 7.42], "Zn92": [5.05, 3.92, 5.7], "Zn93": [5.03, 0.95, 6.82], "Zn94": [10.18, 10.04, 9.62], "Zn96": [7.69, 8.06, 0.87], "Zn97": [8.86, 5.28, 1.92], "Zn99": [2.0, 10.57, 1.42], "Zn102": [3.79, 10.63, 9.81], "Zn104": [6.43, 3.62, 3.36], "C106": [8.23, 2.46, 1.52]}}, {"charge": "+1", "unpaired_electrons": 1, "carriers": "some spread over the cell", "bonds_of_the_added_C": "O at 1.25, O at 1.26, Sn at 2.14 Å", "atoms_with_most_spin": [{"atom": "Sn79", "spin": 0.03, "from_the_added_atom_angstrom": 3.6, "bonds": "O at 2.01, O at 2.06, O at 2.13, O at 2.14, O at 2.15, O at 2.23 Å"}], "unpaired_electrons_tried_in_either_method": [1], "starts": {"HSE06": 2, "r²SCAN": 29}, "largest_force_ev_per_angstrom": 0.025, "relaxed_positions_of_atoms_that_moved_over_0.15_angstrom": {"O2": [10.28, 3.5, 3.9], "O4": [10.66, 2.48, 8.89], "O12": [0.5, 2.61, 1.12], "O13": [7.55, 3.52, 1.68], "O14": [7.79, 6.11, 0.5], "O15": [7.51, 5.47, 3.45], "O21": [10.01, 0.56, 10.85], "O23": [6.82, 5.3, 8.99], "O24": [0.86, 6.54, 10.76], "O26": [6.06, 2.13, 7.96], "O29": [9.77, 4.46, 0.03], "O30": [8.22, 7.46, 7.43], "O32": [3.47, 6.87, 9.78], "O37": [-1.02, 8.92, 6.16], "O38": [4.54, 9.15, 0.33], "O40": [9.81, 5.71, 8.33], "O41": [9.56, 8.61, 1.25], "O43": [10.45, 8.28, 9.06], "O44": [5.09, 7.87, 7.45], "O46": [7.27, 8.28, 9.77], "O50": [4.06, 4.89, 7.27], "O55": [0.21, 11.1, 2.83], "O58": [6.81, 7.56, 5.06], "O59": [8.06, 1.48, 2.28], "O60": [7.05, 2.43, 4.71], "O61": [7.94, 2.53, 9.6], "O62": [5.3, -0.25, 8.66], "O63": [8.97, 3.1, 6.96], "Sn66": [9.65, 2.46, -0.08], "Sn71": [9.26, 10.52, 1.84], "Sn72": [7.31, 3.64, 7.95], "Sn79": [6.72, 0.87, 9.54], "Sn81": [0.47, 7.51, 1.62], "Sn83": [10.29, 7.37, 7.14], "Sn84": [8.33, 6.64, 9.32], "Zn86": [5.46, 8.61, 9.21], "Zn87": [2.39, 2.69, 6.01], "Zn88": [5.64, 6.08, 7.44], "Zn92": [5.06, 3.92, 5.7], "Zn93": [5.02, 0.95, 6.84], "Zn94": [10.17, 10.04, 9.61], "Zn96": [7.69, 8.07, 0.86], "Zn97": [8.86, 5.29, 1.92], "Zn99": [1.99, 10.57, 1.42], "Zn102": [3.78, 10.62, 9.82], "Zn104": [6.43, 3.62, 3.37], "C106": [8.23, 2.47, 1.53]}}, {"charge": "0", "unpaired_electrons": 0, "carriers": "some spread over the cell", "bonds_of_the_added_C": "O at 1.25, O at 1.26, Sn at 2.14 Å", "other_minima": [{"uncorrected_energy_over_this_in_hse06_ev": 0.43, "unpaired_electrons": 0}], "unpaired_electrons_tried_in_either_method": [0, 2], "starts": {"HSE06": 2, "r²SCAN": 32}, "largest_force_ev_per_angstrom": 0.009, "relaxed_positions_of_atoms_that_moved_over_0.15_angstrom": {"O1": [7.33, -0.43, 0.54], "O2": [10.28, 3.5, 3.89], "O4": [10.67, 2.48, 8.89], "O12": [0.5, 2.61, 1.11], "O13": [7.55, 3.53, 1.68], "O14": [7.79, 6.12, 0.5], "O15": [7.51, 5.47, 3.45], "O20": [6.74, 4.8, 6.39], "O21": [10.01, 0.56, 10.85], "O23": [6.82, 5.32, 8.99], "O24": [0.85, 6.53, 10.75], "O26": [6.07, 2.14, 7.95], "O29": [9.76, 4.47, 0.03], "O30": [8.22, 7.46, 7.42], "O32": [3.46, 6.85, 9.78], "O37": [-1.02, 8.93, 6.17], "O38": [4.55, 9.14, 0.32], "O40": [9.81, 5.71, 8.31], "O41": [9.56, 8.61, 1.25], "O43": [10.44, 8.27, 9.06], "O44": [5.1, 7.88, 7.45], "O46": [7.28, 8.3, 9.75], "O50": [4.06, 4.89, 7.27], "O55": [0.21, 11.1, 2.82], "O56": [2.67, 1.21, 10.58], "O58": [6.81, 7.57, 5.05], "O59": [8.07, 1.49, 2.29], "O60": [7.05, 2.43, 4.71], "O61": [7.94, 2.54, 9.6], "O62": [5.29, -0.23, 8.64], "O63": [8.98, 3.11, 6.95], "Sn66": [9.64, 2.46, -0.08], "Sn71": [9.25, 10.52, 1.84], "Sn72": [7.32, 3.65, 7.95], "Sn79": [6.72, 0.88, 9.53], "Sn81": [0.47, 7.51, 1.61], "Sn83": [10.29, 7.37, 7.13], "Sn84": [8.35, 6.65, 9.32], "Zn86": [5.47, 8.62, 9.2], "Zn87": [2.39, 2.7, 6.01], "Zn88": [5.64, 6.09, 7.45], "Zn92": [5.06, 3.92, 5.71], "Zn93": [5.01, 0.96, 6.85], "Zn94": [10.17, 10.04, 9.61], "Zn96": [7.69, 8.08, 0.85], "Zn97": [8.85, 5.29, 1.92], "Zn99": [1.98, 10.57, 1.42], "Zn102": [3.77, 10.61, 9.82], "Zn104": [6.43, 3.63, 3.37], "C106": [8.24, 2.47, 1.53]}}, {"charge": "−1", "unpaired_electrons": 1, "carriers": "some spread over the cell", "bonds_of_the_added_C": "O at 1.26, O at 1.26, Sn at 2.15 Å", "atoms_with_most_spin": [{"atom": "Sn79", "spin": 0.04, "from_the_added_atom_angstrom": 3.4, "bonds": "O at 2.15, O at 2.30, O at 2.34, O at 2.44 Å"}], "other_minima": [{"uncorrected_energy_over_this_in_hse06_ev": 0.38, "unpaired_electrons": 1}], "unpaired_electrons_tried_in_either_method": [1, 3], "starts": {"HSE06": 2, "r²SCAN": 35}, "largest_force_ev_per_angstrom": 0.024, "relaxed_positions_of_atoms_that_moved_over_0.15_angstrom": {"O1": [7.23, -0.6, 1.03], "O2": [10.26, 3.56, 3.84], "O4": [10.67, 2.54, 8.88], "O5": [4.98, 0.85, 0.66], "O7": [0.53, 10.8, 7.93], "O9": [4.39, 7.87, 4.49], "O12": [0.45, 2.61, 1.09], "O13": [7.31, 3.47, 1.55], "O14": [7.76, 6.21, 0.49], "O15": [7.56, 5.45, 3.42], "O17": [0.58, 8.48, 3.39], "O18": [4.83, 5.17, 4.27], "O19": [4.86, 3.71, 10.28], "O20": [6.8, 5.01, 6.33], "O21": [9.87, 0.59, 10.84], "O23": [6.74, 5.47, 8.97], "O24": [0.84, 6.56, 10.77], "O26": [6.13, 2.46, 7.68], "O27": [9.84, 1.07, 5.41], "O28": [4.65, 3.23, 2.48], "O29": [9.75, 4.54, 0.18], "O30": [8.26, 7.57, 7.43], "O32": [3.43, 6.77, 9.78], "O35": [3.24, 9.85, 2.91], "O37": [-0.92, 8.96, 6.15], "O38": [4.62, 9.05, 0.22], "O40": [9.73, 5.75, 8.36], "O41": [9.58, 8.61, 1.33], "O42": [6.22, 8.23, 2.28], "O44": [5.23, 8.03, 7.47], "O45": [5.43, 0.07, 3.49], "O46": [7.43, 8.51, 9.77], "O47": [8.64, 11.04, 8.34], "O48": [5.05, 5.89, 1.68], "O50": [4.09, 4.93, 7.27], "O51": [1.63, 9.44, 5.44], "O52": [8.77, 10.17, 3.79], "O55": [0.25, 11.09, 2.79], "O56": [2.56, 1.22, 10.56], "O58": [6.87, 7.65, 4.97], "O59": [8.18, 1.62, 2.35], "O60": [7.02, 2.49, 4.72], "O61": [8.09, 3.02, 9.44], "O62": [5.14, -0.02, 8.54], "O63": [9.12, 3.26, 6.81], "Sn64": [5.53, 8.94, 5.75], "Sn65": [10.61, 10.15, 4.66], "Sn66": [9.58, 2.52, -0.12], "Sn69": [5.5, 10.02, 1.8], "Sn71": [9.22, 10.54, 1.88], "Sn72": [7.48, 3.88, 7.83], "Sn76": [9.79, 1.43, 7.37], "Sn77": [2.28, 10.46, 7.04], "Sn79": [6.65, 1.17, 9.52], "Sn81": [0.51, 7.55, 1.62], "Sn82": [3.87, 2.55, 11.6], "Sn84": [8.29, 6.77, 9.33], "Zn86": [5.67, 8.91, 9.15], "Zn87": [2.38, 2.73, 5.98], "Zn88": [5.58, 6.2, 7.46], "Zn89": [6.17, 4.86, 0.22], "Zn91": [3.94, 7.29, 0.74], "Zn92": [5.19, 3.85, 5.84], "Zn93": [5.05, 1.04, 6.84], "Zn94": [10.09, 10.14, 9.51], "Zn96": [7.65, 8.19, 0.93], "Zn97": [8.88, 5.39, 1.89], "Zn99": [1.96, 10.6, 1.44], "Zn100": [8.04, -1.3, 7.0], "Zn101": [8.07, 6.19, 5.38], "Zn102": [3.79, 10.63, 9.91], "Zn104": [6.35, 3.61, 3.34], "C106": [8.12, 2.5, 1.45]}}, {"charge": "−2", "unpaired_electrons": 0, "carriers": "on or beside the defect", "formation_energy_in_r2scan_ev": 8.38, "correction_included_in_hse06_ev": 0.38, "bonds_of_the_added_C": "O at 1.38, Zn at 1.98, Sn at 2.14, Sn at 2.14 Å", "other_minima": [{"uncorrected_energy_over_this_in_hse06_ev": -0.16, "unpaired_electrons": 0, "carriers": "some spread over the cell"}], "unpaired_electrons_tried_in_either_method": [0, 2], "starts": {"HSE06": 2, "r²SCAN": 31}, "largest_force_ev_per_angstrom": 0.016, "relaxed_positions_of_atoms_that_moved_over_0.15_angstrom": {"O1": [7.21, -0.83, -0.01], "O5": [5.48, 1.15, 0.32], "O11": [2.74, 9.46, 8.74], "O12": [0.24, 2.92, 1.4], "O13": [8.13, 3.51, 1.42], "O14": [8.67, 6.43, 0.52], "O19": [4.89, 4.03, 10.21], "O21": [11.53, 0.88, 10.9], "O24": [0.89, 6.47, 10.83], "O29": [9.92, 4.33, -0.5], "O35": [2.79, 9.95, 3.14], "O38": [4.37, 9.45, 0.75], "O41": [9.57, 8.74, 1.31], "O44": [4.82, 7.74, 7.22], "O45": [5.25, 0.04, 3.37], "O46": [6.54, 7.35, 10.12], "O47": [8.46, 10.87, 8.36], "O52": [8.83, 10.03, 3.78], "O53": [1.67, 8.82, 11.38], "O56": [3.08, 1.48, 10.27], "O59": [7.37, 0.73, 2.1], "O62": [5.29, -0.56, 8.63], "Sn65": [10.58, 10.12, 4.71], "Sn66": [9.27, 2.58, 0.09], "Sn69": [5.96, 10.29, 1.64], "Sn71": [9.34, 10.66, 1.93], "Sn75": [1.69, 7.89, 9.5], "Sn77": [2.18, 10.43, 7.09], "Sn79": [6.67, 0.68, 9.41], "Sn81": [0.32, 7.46, 1.65], "Sn84": [8.4, 6.45, 9.39], "Zn86": [5.19, 8.23, 9.05], "Zn88": [5.33, 5.98, 6.56], "Zn89": [5.78, 5.48, -0.05], "Zn91": [3.69, 7.64, 0.95], "Zn94": [9.96, 10.09, 9.69], "Zn95": [1.6, 1.88, 9.21], "Zn96": [7.71, 8.08, 0.79], "Zn97": [8.85, 5.18, 2.03], "Zn99": [1.96, 10.54, 1.48], "Zn100": [7.9, -1.38, 6.92], "Zn102": [3.89, 10.59, 9.93], "Zn104": [6.77, 2.63, 2.36], "Zn105": [7.29, 11.2, 4.32], "C106": [10.12, 0.61, 0.05]}}, {"charge": "−3", "unpaired_electrons": 1, "carriers": "some spread over the cell", "bonds_of_the_added_C": "O at 1.38, Zn at 1.98, Sn at 2.14, Sn at 2.15 Å", "atoms_with_most_spin": [{"atom": "Sn77", "spin": 0.02, "from_the_added_atom_angstrom": 4.8, "bonds": "O at 1.97, O at 1.99, O at 1.99, O at 2.00, O at 2.12 Å"}], "other_minima": [{"uncorrected_energy_over_this_in_hse06_ev": 0.96, "unpaired_electrons": 1, "carriers": "on or beside the defect"}], "unpaired_electrons_tried_in_either_method": [1], "starts": {"HSE06": 4, "r²SCAN": 29}, "largest_force_ev_per_angstrom": 0.023, "relaxed_positions_of_atoms_that_moved_over_0.15_angstrom": {"O1": [7.21, -0.83, -0.01], "O5": [5.49, 1.15, 0.31], "O11": [2.75, 9.46, 8.72], "O12": [0.23, 2.93, 1.4], "O13": [8.13, 3.51, 1.41], "O14": [8.66, 6.42, 0.53], "O19": [4.88, 4.02, 10.19], "O21": [11.54, 0.89, 10.9], "O24": [0.89, 6.48, 10.81], "O29": [9.92, 4.33, -0.51], "O35": [2.78, 9.96, 3.14], "O38": [4.34, 9.47, 0.76], "O41": [9.57, 8.74, 1.3], "O44": [4.81, 7.72, 7.19], "O45": [5.25, 0.04, 3.38], "O46": [6.54, 7.35, 10.12], "O47": [8.46, 10.86, 8.36], "O52": [8.82, 10.01, 3.77], "O53": [1.67, 8.82, 11.37], "O56": [3.08, 1.46, 10.29], "O59": [7.38, 0.73, 2.1], "O62": [5.3, -0.59, 8.62], "Sn65": [10.58, 10.12, 4.71], "Sn66": [9.28, 2.58, 0.09], "Sn69": [5.96, 10.3, 1.64], "Sn71": [9.34, 10.66, 1.93], "Sn75": [1.69, 7.89, 9.49], "Sn79": [6.67, 0.67, 9.4], "Sn81": [0.33, 7.46, 1.65], "Sn84": [8.41, 6.45, 9.39], "Zn86": [5.2, 8.21, 9.03], "Zn88": [5.29, 5.97, 6.51], "Zn89": [5.79, 5.47, -0.05], "Zn91": [3.7, 7.64, 0.94], "Zn94": [9.97, 10.09, 9.69], "Zn95": [1.6, 1.88, 9.21], "Zn96": [7.72, 8.09, 0.78], "Zn97": [8.86, 5.18, 2.04], "Zn99": [2.03, 10.54, 1.43], "Zn100": [7.89, -1.38, 6.92], "Zn102": [3.91, 10.57, 9.91], "Zn104": [6.77, 2.63, 2.36], "Zn105": [7.3, 11.2, 4.32], "C106": [10.12, 0.61, 0.05]}}, {"charge": "−4", "unpaired_electrons": 0, "carriers": "on or beside the defect", "correction_included_in_hse06_ev": 1.08, "bonds_of_the_added_C": "O at 1.43, Zn at 1.92, Zn at 2.08, Sn at 2.22 Å", "shortest_new_or_shortened_unbridged_contacts_between_the_films_cations": ["Sn66–Sn71 at 2.90 Å"], "other_minima": [{"uncorrected_energy_over_this_in_hse06_ev": -0.68, "unpaired_electrons": 0, "carriers": "some spread over the cell"}], "unpaired_electrons_tried_in_either_method": [0], "starts": {"HSE06": 2, "r²SCAN": 28}, "largest_force_ev_per_angstrom": 0.016, "relaxed_positions_of_atoms_that_moved_over_0.15_angstrom": {"O1": [7.2, -0.8, 0.03], "O2": [10.36, 3.58, 4.21], "O4": [11.41, 2.51, 7.55], "O5": [5.26, 1.01, 0.21], "O7": [0.45, 10.44, 7.9], "O10": [1.89, 6.66, 4.94], "O11": [2.81, 9.4, 8.72], "O12": [0.25, 2.98, 1.44], "O13": [7.53, 4.15, 1.18], "O21": [10.55, 1.68, 9.96], "O23": [7.03, 5.17, 8.95], "O24": [0.97, 6.42, 10.84], "O25": [10.63, 5.94, 2.64], "O26": [6.01, 1.94, 7.87], "O27": [9.64, 0.89, 5.67], "O31": [2.03, 4.09, 3.58], "O34": [1.41, 4.42, 6.19], "O35": [2.76, 9.99, 2.93], "O38": [4.55, 9.24, 0.52], "O39": [2.74, 1.69, 2.3], "O41": [9.55, 8.96, 1.28], "O43": [10.55, 8.19, 9.17], "O44": [5.08, 7.79, 7.45], "O45": [5.21, -0.02, 3.37], "O50": [4.08, 5.0, 7.39], "O52": [8.8, 10.2, 3.65], "O53": [1.68, 8.75, 11.33], "O55": [0.13, 11.39, 3.13], "O57": [2.93, 1.25, 7.55], "O59": [7.2, 0.85, 2.06], "O62": [5.35, -0.55, 8.62], "O63": [8.83, 2.94, 7.08], "Sn66": [9.0, 2.76, 0.42], "Sn69": [5.92, 10.26, 1.63], "Sn70": [0.95, 2.33, 3.18], "Sn76": [9.87, 1.29, 7.65], "Sn77": [2.23, 10.37, 7.08], "Sn79": [6.71, 0.67, 9.41], "Zn85": [8.92, 2.65, 5.08], "Zn86": [5.38, 8.29, 9.34], "Zn87": [2.34, 2.7, 6.19], "Zn88": [5.7, 6.01, 7.19], "Zn91": [3.69, 7.56, 0.94], "Zn94": [10.12, 9.88, 9.83], "Zn98": [2.7, 5.91, 6.53], "Zn99": [1.61, 10.63, 1.2], "Zn100": [7.98, -1.31, 6.96], "Zn102": [3.9, 10.62, 9.9], "Zn103": [11.12, 4.38, 7.86], "Zn104": [6.77, 2.79, 2.39], "Zn105": [7.25, 11.26, 4.29], "C106": [10.59, 0.38, -0.03]}}]}